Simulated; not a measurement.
{"formula": "C12H11NO4", "space_group": "P-1", "property": "electric field gradients and quadrupole couplings", "method": {"name": "r²SCAN+rVV10", "program": "dft", "known_error": "In our tests on 74 crystals, 83 quadrupole couplings of various elements lay typically 10% from the measured ones, and within 25% four times in five, though small ones can be far off."}, "notes": ["The gradients are for atoms at rest. Vzz is the tensor's principal value of largest size. A coupling is the size of eQVzz/h, for the isotope's tabulated quadrupole moment Q (Stone, IAEA, INDC(NDS)-0833, 2021). A site's number counts its element's sites in the structure's order.", "Our tests had no ²H, and no ¹⁴N in a molecule. Where water or a CH₃, NH₃ or NH₄ group turns, a measured coupling is an average, and can be far smaller.", "The remaining notes are on the crystal's structure and ground state.", "In a crystal of molecules, the gap in r²SCAN+rVV10 was typically 35 to 45% narrower than by G₀W₀ in our tests."], "caution": "Some of these results are doubtful; see the notes after them.", "values": {"sites": {"C1": {"Vzz_1e21_V_per_m2": 3.12, "asymmetry": 0.26}, "C2": {"Vzz_1e21_V_per_m2": 3.01, "asymmetry": 0.57}, "C3": {"Vzz_1e21_V_per_m2": 1.51, "asymmetry": 0.86}, "C4": {"Vzz_1e21_V_per_m2": 3.0, "asymmetry": 0.12}, "C5": {"Vzz_1e21_V_per_m2": 3.28, "asymmetry": 0.44}, "C6": {"Vzz_1e21_V_per_m2": -3.03, "asymmetry": 0.16}, "C7": {"Vzz_1e21_V_per_m2": 5.36, "asymmetry": 0.18}, "C8": {"Vzz_1e21_V_per_m2": 2.71, "asymmetry": 0.17}, "C9": {"Vzz_1e21_V_per_m2": 3.45, "asymmetry": 0.08}, "C10": {"Vzz_1e21_V_per_m2": 2.12, "asymmetry": 0.25}, "C11": {"Vzz_1e21_V_per_m2": 3.19, "asymmetry": 0.12}, "C12": {"Vzz_1e21_V_per_m2": 3.33, "asymmetry": 0.87}, "H1": {"Vzz_1e21_V_per_m2": 2.71, "asymmetry": 0.09, "isotope": "2H", "quadrupole_coupling_size_MHz": 0.187, "highest_NQR_line_MHz": 0.145}, "H2": {"Vzz_1e21_V_per_m2": 2.72, "asymmetry": 0.08, "isotope": "2H", "quadrupole_coupling_size_MHz": 0.188, "highest_NQR_line_MHz": 0.145}, "H3": {"Vzz_1e21_V_per_m2": 2.82, "asymmetry": 0.06, "isotope": "2H", "quadrupole_coupling_size_MHz": 0.195, "highest_NQR_line_MHz": 0.149}, "H4": {"Vzz_1e21_V_per_m2": 2.79, "asymmetry": 0.07, "isotope": "2H", "quadrupole_coupling_size_MHz": 0.192, "highest_NQR_line_MHz": 0.148}, "H5": {"Vzz_1e21_V_per_m2": 2.56, "asymmetry": 0.08, "isotope": "2H", "quadrupole_coupling_size_MHz": 0.177, "highest_NQR_line_MHz": 0.136}, "H6": {"Vzz_1e21_V_per_m2": 2.78, "asymmetry": 0.07, "isotope": "2H", "quadrupole_coupling_size_MHz": 0.192, "highest_NQR_line_MHz": 0.148}, "H7": {"Vzz_1e21_V_per_m2": 2.8, "asymmetry": 0.08, "isotope": "2H", "quadrupole_coupling_size_MHz": 0.193, "highest_NQR_line_MHz": 0.149}, "H8": {"Vzz_1e21_V_per_m2": 2.84, "asymmetry": 0.07, "isotope": "2H", "quadrupole_coupling_size_MHz": 0.196, "highest_NQR_line_MHz": 0.15}, "H9": {"Vzz_1e21_V_per_m2": 2.91, "asymmetry": 0.05, "isotope": "2H", "quadrupole_coupling_size_MHz": 0.201, "highest_NQR_line_MHz": 0.154}, "H10": {"Vzz_1e21_V_per_m2": 2.74, "asymmetry": 0.1, "isotope": "2H", "quadrupole_coupling_size_MHz": 0.19, "highest_NQR_line_MHz": 0.147}, "H11": {"Vzz_1e21_V_per_m2": 2.7, "asymmetry": 0.07, "isotope": "2H", "quadrupole_coupling_size_MHz": 0.186, "highest_NQR_line_MHz": 0.143}, "O1": {"Vzz_1e21_V_per_m2": -21.9, "asymmetry": 0.21, "isotope": "17O", "quadrupole_coupling_size_MHz": 13.5, "highest_NQR_line_MHz": 4.02}, "O2": {"Vzz_1e21_V_per_m2": -14.2, "asymmetry": 0.17, "isotope": "17O", "quadrupole_coupling_size_MHz": 8.76, "highest_NQR_line_MHz": 2.61}, "O3": {"Vzz_1e21_V_per_m2": 15.1, "asymmetry": 0.31, "isotope": "17O", "quadrupole_coupling_size_MHz": 9.34, "highest_NQR_line_MHz": 2.75}, "O4": {"Vzz_1e21_V_per_m2": -14.2, "asymmetry": 0.04, "isotope": "17O", "quadrupole_coupling_size_MHz": 8.81, "highest_NQR_line_MHz": 2.64}, "N": {"Vzz_1e21_V_per_m2": -7.51, "asymmetry": 0.11, "Vzz_axis": "at 89° to its shortest bond (to C)", "isotope": "14N", "quadrupole_coupling_size_MHz": 3.71, "highest_NQR_line_MHz": 2.89}}}, "structure": {"cell": {"a": 6.877, "b": 8.542, "c": 8.954, "alpha": 90.59, "beta": 104.61, "gamma": 91.59}, "sites": [["C", "2i", 0.1651, 0.2315, 0.4089], ["C", "2i", 0.1737, 0.3507, 0.286], ["C", "2i", 0.2045, 0.3211, 0.5554], ["C", "2i", 0.2158, 0.2776, 0.7054], ["C", "2i", 0.226, 0.0693, 0.3925], ["C", "2i", 0.2455, 0.4764, 0.521], ["C", "2i", 0.2556, 0.9186, 0.011], ["C", "2i", 0.2689, 0.3921, 0.8223], ["C", "2i", 0.2485, 0.636, 0.2864], ["C", "2i", 0.3015, 0.591, 0.6354], ["C", "2i", 0.3125, 0.5455, 0.7868], ["C", "2i", 0.3112, 0.0256, 0.2598], ["H", "2i", 0.1333, 0.8547, 0.9317], ["H", "2i", 0.1823, 0.6189, 0.1631], ["H", "2i", 0.1834, 0.1571, 0.7308], ["H", "2i", 0.2729, 0.3627, 0.9404], ["H", "2i", 0.2916, 0.0091, 0.4995], ["H", "2i", 0.1692, 0.7277, 0.3296], ["H", "2i", 0.299, 0.0237, 0.9581], ["H", "2i", 0.3359, 0.7112, 0.6112], ["H", "2i", 0.3557, 0.6328, 0.8787], ["H", "2i", 0.3868, 0.847, 0.0512], ["H", "2i", 0.4076, 0.6694, 0.3068], ["O", "2i", 0.0202, 0.1049, 0.3667], ["O", "2i", 0.145, 0.3249, 0.148], ["O", "2i", 0.1773, 0.9628, 0.1405], ["O", "2i", 0.4901, 0.0426, 0.2698], ["N", "2i", 0.2226, 0.4914, 0.3618]], "relaxed_in": "r²SCAN+rVV10", "starting_structure": "a measured one from the Crystallography Open Database"}, "ground_state": {"method": "r²SCAN+rVV10", "program": "dft", "energy_above_hull_meV_per_atom": 259, "magnetic_order": "none"}, "notes_on_the_results": {"notes": ["By Löwdin's projections, N's p orbital along the axis of Vzz holds 1.54 electrons, and the two across it 1.18 each on average. These counts move charge from anions to cations, so they compare only between sites with like neighbours, and to about 0.03 electron. In our tests such counts followed large changes of a gradient, but not always those of about 10%.", "Where the asymmetry is near 1, Vzz's sign and axis say little.", "The remaining notes are on the crystal's structure and ground state.", "Its volume ends 7% smaller than in the measured structure from which it began. The calculation leaves out thermal and zero-point expansion."]}, "run_times": {"this_property": ["r²SCAN+rVV10 single point with electric field gradients (56 atoms, 72 k-points): 19 s on 16 vCPUs (AMD EPYC).", "r²SCAN+rVV10 single point (56 atoms, 72 k-points): 32 s on 16 vCPUs (AMD EPYC).", "Together these used 14 vCPU-minutes."]}}